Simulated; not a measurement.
{"formula": "MnRh5Al4", "space_group": "P4/mmm", "property": "magnetocrystalline anisotropy and orbital moments", "method": {"name": "r²SCAN with spin–orbit coupling, in the projected form, by second variation, summed by tetrahedra", "program": "dft", "known_error": "On 20 ferromagnetic metals in our tests, given their measured structures and orders, it had the measured easy direction for 16 and the anisotropy constant within a factor of two for 10, but another order can reverse its sign. r²SCAN has no unique form for spins that can tilt. On 60 random magnets with small cells, in the DFT code but with smearing, older PAW data and coarser k-meshes, the spin–orbit part in its multicollinear form, which we trust less, differed from the projected form's by a median of 21%, and had the other sign for 6. In the projected form, second variation came within 10% of self-consistent runs for 56 of the 58 of those that had both."}, "notes": ["The anisotropy is for 0 K, and includes the dipolar energy. We haven't tested the orbital moments against measurements.", "An element's sites are numbered as they come in the structure.", "The remaining notes are on the crystal's structure and ground state.", "r²SCAN can give a metal moments that are too large, or that the real one lacks, and can choose the wrong order."], "values": {"anisotropy_constant_MJ_per_m3": -0.12, "anisotropy_energy_meV_per_magnetic_atom": -0.1, "easy_plane_at_right_angles_to": "c", "direction_is_clear_of_the_k_point_error": true, "field_that_turns_it_out_of_the_plane_T": 0.75, "spin_magnetisation_T": 0.41, "orbital_moments_μB": {"spins along c": {"Mn": 0.016, "Rh2": 0.01}, "spins along a": {"Mn": 0.016, "Rh2": 0.01}}}, "structure": {"cell": {"a": 2.987, "c": 15.008}, "sites": [["Mn", "1a", 0, 0, 0], ["Rh", "1d", 0.5, 0.5, 0.5], ["Rh", "2h", 0.5, 0.5, 0.1066], ["Rh", "2h", 0.5, 0.5, 0.3029], ["Al", "2g", 0, 0, 0.1994], ["Al", "2g", 0, 0, 0.4001]], "relaxed_in": "r²SCAN", "starting_structure": "a calculated one from the Alexandria database"}, "ground_state": {"method": "r²SCAN", "program": "dft", "energy_above_hull_meV_per_atom": 11, "magnetic_order": "ferromagnetic"}, "notes_on_the_results": {"notes": ["Spin–orbit coupling is added to the collinear state by second variation. In r²SCAN the spin moments within atomic spheres are Mn 3.99, Rh2 0.34 μB. The magnetic atoms are taken to be those of Mn.", "The spins lie in the plane at right angles to c. Along c they cost 0.101 meV per magnetic atom more, so K = −0.121 MJ/m³, to within about 0.026 from the k-points and how they are summed.", "In meV per magnetic atom, the energy along a less that along c is made of +0.106 from spin–orbit coupling in second variation with smearing, −0.012 from removing the smearing and −0.196 from the dipolar fields between the atoms (without a sample's shape). Half the change in each element's spin–orbit energy is Mn +0.028, Rh +0.080, Al +0.002. That splits what two elements cause together equally between them, and would add up to the first part if second order were exact.", "Orbital moments are means over a site's atoms, projected on orthogonalised (Löwdin) atomic orbitals, in second variation, and positive where parallel to the atom's spin.", "As a magnet it has no easy axis, and so no magnetic hardness.", "The dipolar part is summed over the spin density of the run without spin–orbit coupling. It leaves out each atom's field on itself, taking an atom to be all the points that lie nearest to it.", "In its projected form, r²SCAN sees the spin density only along the direction that is being tested, so a tilt of the spins away from that direction has no exchange field.", "The finest k-mesh has 4,056 points. The directions' energies are summed on it by tetrahedra, which have no smearing but converge more slowly with the k-mesh. The density, the spin and orbital moments and the elements' shares have a Gaussian smearing of 0.1 eV. The PAW data and the cutoff, of 528 eV, are the defaults of the DFT code."]}, "run_times": {"this_property": ["r²SCAN single point (10 atoms, 507 k-points, spin-polarised): 37 s on 4 vCPUs (Intel Xeon).", "NumPy and SciPy, dipolar sum over the spin density: 9 s on 4 vCPUs (Intel Xeon).", "r²SCAN single point with force-theorem magnetic anisotropy, continued from the converged state (10 atoms, 507 k-points, 4,056-point k-mesh for the non-self-consistent bands, spin-polarised): 7.0 min on 4 vCPUs (Intel Xeon).", "Together these used 31 vCPU-minutes."]}}